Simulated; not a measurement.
{"formula": "Ag2CdSiTe2Se2", "space_group": "C2", "property": "band gap under pressure", "method": {"name": "r²SCAN+rVV10, from cells of slightly less and more volume with the shape and atoms relaxed, at 0 K", "program": "dft", "known_error": "In our tests of r²SCAN on nine mostly stiff crystals without moments, the gap's dE/d ln V was on average 1.0 eV from the measured one and its dE/dP 7 meV per GPa, though a soft crystal's error per GPa can be many times that."}, "notes": ["The slopes leave out spin–orbit coupling, which can change them.", "The remaining notes are on the crystal's structure and ground state.", "r²SCAN+rVV10 puts Cu's and Ag's filled d levels too high, so such a compound's gap is typically 0.6 to 1.1 eV too narrow, and can close.", "With spin–orbit coupling a gap in r²SCAN+rVV10 is usually too narrow, so it needn't be nearer the real one than the gap without."], "caution": "Some of these results are doubtful; see the notes after them.", "values": {"gap_slope_with_pressure_meV_per_GPa": null, "gap_slope_with_log_volume_eV": null, "least_direct_gap_slope_with_log_volume_eV": null, "hydrostatic_bulk_modulus_GPa": 44.5}, "structure": {"cell": {"a": 13.541, "b": 6.044, "c": 6.004, "beta": 114.75}, "sites": [["Ag", "4c", 0.2487, 0, 0.2842], ["Cd", "2a", 0, 0.533, 0], ["Si", "2b", 0, 0.051, 0.5], ["Te", "4c", 0.1277, 0.8039, 0.8387], ["Se", "4c", 0.1102, 0.253, 0.3738]], "relaxed_in": "r²SCAN+rVV10", "starting_structure": "a calculated one from the Open Quantum Materials Database"}, "ground_state": {"method": "r²SCAN+rVV10", "program": "dft", "energy_above_hull_meV_per_atom": 60, "band_gap_eV": 0.81, "band_gap_with_spin_orbit_eV": 0.7, "magnetic_order": "none"}, "notes_on_the_results": {"notes": ["With 2% less and more volume (steps of 0.02 in ln V), and the shape and atoms relaxed, the pressure changes by +0.88 and −0.90 GPa, which is a bulk modulus of 44.5 GPa. Each 1% of volume changes a by 0.46%, b by 0.30% and c by 0.31%, and the angles too.", "The r²SCAN+rVV10 gap changes by +91 meV when squeezed and by −72 meV when stretched. Those make no single slope. The squeezed side alone gives a dE/d ln V of −4.53 eV and the stretched side −3.59, and neither counts as a result.", "The least direct gap changes by +90 meV when squeezed and by −73 meV when stretched. Those make no single slope. The squeezed side alone gives a dE/d ln V of −4.51 eV and the stretched side −3.63, and neither counts as a result."]}, "run_times": {"this_property": ["r²SCAN+rVV10 relaxation in a fixed cell, 9 runs (8 atoms, 200 k-points): from 20 s (4 steps) to 32 s (5 steps) on 16 vCPUs (AMD EPYC), summing to 3.9 min.", "r²SCAN+rVV10 single point with band energies, 3 runs (8 atoms): from 9 s (120 k-points, bands at 50 k-points) to 14 s (96 k-points, bands at 60 k-points) on 16 vCPUs (AMD EPYC), summing to 33 s.", "Together these used 72 vCPU-minutes."]}}